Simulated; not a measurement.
{"material": "Os(0001) on SiO₂(110) (rutile structure)", "family": "metal films on oxides and halides", "design": {"metal": "Os(0001)", "substrate": "r-SiO2(110)"}, "interface": "Os(0001) on SiO₂(110) (rutile structure)", "metal_structure": "hcp", "model": "A clean film on a clean face, at 0 K. It is strained to a common cell with at least six of its atoms to a layer, and never to a smaller one or a multiple of that, even where the two lattices match, so it usually meets the face at many different sites. The work of adhesion is the work to part them, or twice the metal's surface energy if that is less. The contact angle follows from it by the Young–Dupré equation.", "method": "r²SCAN+rVV10 with PAW at 450 eV, in the DFT code. The learned potential PET-MAD searched for the face's reconstruction and the film's placing, and DFT relaxed the lowest that it found, with the ceramic's lower half held and the film's outer layers rigid. There is no dipole correction. The ceramic's surface energy is the mean for slabs of six and of seven layers, which give 1.68 and 1.69 J/m², by r²SCAN+rVV10, with its own PAW datasets and a smooth cutoff centred on 540 eV. Those two had every atom free, 0.05 eV of smearing and a dipole correction. Each material's crystal, the ceramic's surface energy, the metal's and an insulator's band edges were calculated once beforehand, and aren't among this design's timed runs. The crystals and edges are from the DFT code, and a surface energy whose method isn't given above is from the DFT code.", "check_against_measurements": {"summary": "The work of adhesion was compared with published wetting, mostly read at second hand (Harding 1970, Ogino 1973, Li 1992, Gladkikh 2015, and others). Nearly all is of liquid drops, whose works were divided by 0.78, the median ratio of the liquids' measured tensions to the calculated surface energies. On 46 pairs, changes were 0.73 J/m² off, against 0.84 for predicting none, but changes of substrate alone were no better than predicting none, and Fe, Co and Ni on silica came out about 1 J/m² too low. So the least change is supported only for a change of metal. A single contact angle, fitted to all pairs, does better, at 0.60. Pairs that reacted in the laboratory were left out, though some are allowed here, such as Ti on MgO. The angle was not scored, and the height and the barrier are unchecked. Three pairs that were found later, on Y₂O₃ and BaTiO₃, were missed by 0.4 to 0.6 J/m², and leave those figures nearly as they are. Only 16 of the listed crystals were compared, so the rest are unchecked, as are films of Sb, Bi and compounds.", "properties": {"work of adhesion": {"bar": "missed, with an error in a change of 0.73 J/m² where at most 0.45 was allowed, and 73% of signs right where 80% were needed", "least_change_taken_as_resolved": "0.8 J/m²"}}, "failed": {"a work of adhesion's change between two substrates": "an error in a change of 0.68 J/m², against a bar of 0.45 and 0.60 for predicting no change"}}, "caution": "Some of these results are doubtful; see the notes after them.", "work_of_adhesion_J_per_m2": 1.42, "work_to_part_J_per_m2": 1.42, "work_to_part_before_sides_relax_J_per_m2": 2.97, "work_to_part_by_PET_MAD_J_per_m2": 0.64, "given_back_as_sides_relax_J_per_m2": {"film": 0.08, "ceramic": 1.47}, "contact_angle_degrees": 128, "metal_surface_energy_J_per_m2": 3.64, "ceramic_surface_energy_mean_of_both_faces_J_per_m2": 1.68, "first_layer_above_highest_ceramic_atom_angstrom": 1.99, "first_layer_to_nearest_ceramic_atom": {"Os–O": {"least_angstrom": 2.08, "mean_angstrom": 2.62, "film_atoms": 14, "film_atoms_near_the_least": 6, "near_means_within_angstrom": 0.35}, "Os–Si": {"least_angstrom": 2.56, "mean_angstrom": 3.29, "film_atoms": 14, "film_atoms_near_the_least": 2, "near_means_within_angstrom": 0.35}}, "in_the_top_angstrom_of_a_cell_of_the_bare_face": "1 O and 1 Si", "area_angstrom2": 94.5, "film_principal_strains": [0.0603, -0.0137], "angle_as_laid_between_film_shortest_in_plane_bond_and_face_shortest_repeat_degrees": 8.4, "k_mesh": [3, 3, 1], "electron_barrier_with_HSE06_edges_eV": 4.0, "ceramic_HSE06_gap_on_its_mesh_eV": 7.74, "barrier_range_over_the_middle_atoms_eV": 3.41, "barrier_definition": "The bulk's HSE06 conduction edge, lined up on the electrostatic potential at the slab's middle atoms, less the slab's r²SCAN+rVV10 Fermi level. The range is the span of those atoms' line-ups. That span is between single sites of a thin, relaxed slab, and isn't the mean's error. In 173 test designs the innermost atoms alone moved the mean by at most about 0.25 eV.", "bulk_HSE06_and_r2SCAN_edges_seconds_on_16_CPUs": 4, "crystals": ["SiO₂ is indexed in P42/mnm, with a = 4.175 Å, c = 2.668 Å, as DFT relaxed it. It started from the Crystallography Open Database's entry 9005796, which PET-MAD relaxed first."], "structure_relaxed_by_PET_MAD": {"cell_angstrom": [[-5.905, 8.004, 0.0], [-5.905, -8.004, 0.0], [0.0, 0.0, 27.882]], "elements": ["O", "O", "O", "O", "O", "O", "Si", "Si", "Si", "Si", "Si", "Si", "O", "O", "O", "O", "O", "O", "O", "O", "O", "O", "O", "O", "Si", "Si", "Si", "Si", "Si", "Si", "O", "O", "O", "O", "O", "O", "O", "O", "O", "O", "O", "O", "Si", "Si", "Si", "Si", "Si", "Si", "O", "O", "O", "O", "O", "O", "O", "O", "O", "O", "O", "O", "Si", "Si", "Si", "Si", "Si", "Si", "O", "O", "O", "O", "O", "O", "O", "O", "O", "O", "O", "O", "Si", "Si", "Si", "Si", "Si", "Si", "O", "O", "O", "O", "O", "O", "O", "O", "O", "O", "O", "O", "Si", "Si", "Si", "Si", "Si", "Si", "O", "O", "O", "O", "O", "O", "Os", "Os", "Os", "Os", "Os", "Os", "Os", "Os", "Os", "Os", "Os", "Os", "Os", "Os", "Os", "Os", "Os", "Os", "Os", "Os", "Os", "Os", "Os", "Os", "Os", "Os", "Os", "Os", "Os", "Os", "Os", "Os", "Os", "Os", "Os", "Os", "Os", "Os", "Os", "Os", "Os", "Os", "Os", "Os", "Os", "Os", "Os", "Os", "Os", "Os", "Os", "Os", "Os", "Os", "Os", "Os"], "positions_angstrom": [[-2.952, 2.665, 5.5], [-8.857, -2.671, 5.5], [-2.952, -0.003, 5.5], [-8.857, -0.003, 5.5], [-8.857, 2.665, 5.5], [-2.952, -2.671, 5.5], [-2.952, 3.999, 6.499], [-8.857, -1.337, 6.499], [-2.952, 1.331, 6.499], [-8.857, 1.331, 6.499], [-8.857, 3.999, 6.499], [-2.952, -1.337, 6.499], [-4.816, 4.0, 6.539], [-10.72, -1.336, 6.539], [-4.816, 1.332, 6.539], [-10.72, 1.332, 6.539], [-4.816, -4.004, 6.539], [-4.816, -1.336, 6.539], [-6.993, -4.004, 6.538], [-6.993, -1.336, 6.538], [-1.088, 1.332, 6.538], [-6.993, 1.332, 6.538], [-6.993, 4.0, 6.538], [-1.088, -1.336, 6.538], [-5.904, -5.338, 6.781], [-5.904, -2.67, 6.781], [-5.904, 8.002, 6.781], [-5.904, -0.002, 6.781], [-5.904, 2.666, 6.781], [-5.904, 5.334, 6.781], [-2.952, 2.667, 7.809], [-8.857, -2.669, 7.809], [-2.952, -0.001, 7.809], [-8.857, -0.001, 7.809], [-8.857, 2.667, 7.809], [-2.952, -2.669, 7.809], [-5.905, -5.336, 8.478], [-5.905, -2.668, 8.478], [-5.905, 8.003, 8.478], [-5.905, -0.001, 8.478], [-5.905, 2.667, 8.478], [-5.905, 5.335, 8.478], [-5.905, -4.002, 9.617], [-5.905, -1.334, 9.617], [-5.905, -6.67, 9.617], [-5.905, 1.334, 9.617], [-5.905, 4.002, 9.617], [-5.905, 6.67, 9.617], [-7.711, -4.002, 9.617], [-7.711, -1.334, 9.617], [-1.806, 1.334, 9.617], [-7.711, 1.334, 9.617], [-7.711, 4.002, 9.617], [-1.806, -1.334, 9.617], [-4.099, 4.002, 9.617], [-10.004, -1.334, 9.617], [-4.099, 1.334, 9.617], [-10.004, 1.334, 9.617], [-4.099, -4.002, 9.617], [-4.099, -1.334, 9.617], [-2.952, 2.668, 9.617], [-8.857, -2.668, 9.617], [-2.952, 0.0, 9.617], [-8.857, -0.0, 9.617], [-8.857, 2.668, 9.617], [-2.952, -2.668, 9.617], [-5.906, -5.337, 10.79], [-5.914, -2.675, 10.786], [-5.898, 8.008, 10.787], [-5.912, -0.005, 10.778], [-5.905, 2.668, 10.774], [-5.898, 5.341, 10.778], [-2.949, 2.667, 11.485], [-8.855, -2.669, 11.493], [-2.951, 0.0, 11.466], [-8.861, 0.001, 11.493], [-8.862, 2.668, 11.484], [-2.954, -2.668, 11.463], [-2.97, 3.989, 12.696], [-8.856, -1.333, 12.699], [-2.977, 1.319, 12.685], [-8.838, 1.348, 12.698], [-8.835, 4.017, 12.684], [-2.955, -1.335, 12.67], [-4.805, 4.002, 12.692], [-10.706, -1.33, 12.723], [-4.81, 1.329, 12.669], [-10.703, 1.339, 12.735], [-4.796, -4.003, 12.712], [-4.804, -1.342, 12.677], [-7.011, -4.009, 12.736], [-7.009, -1.338, 12.72], [-1.11, 1.333, 12.715], [-7.005, 1.334, 12.689], [-7.002, 4.008, 12.668], [-1.102, -1.326, 12.683], [-5.905, -5.337, 12.491], [-5.904, -2.675, 12.486], [-5.906, 8.009, 12.487], [-5.906, -0.007, 12.473], [-5.906, 2.668, 12.466], [-5.905, 5.343, 12.475], [-3.016, 2.64, 13.775], [-8.878, -2.68, 13.777], [-3.002, -0.019, 13.762], [-8.831, 0.012, 13.779], [-8.794, 2.697, 13.776], [-2.916, -2.65, 13.758], [-6.874, -4.512, 16.026], [-8.998, -2.738, 15.95], [-11.169, -1.062, 16.027], [-4.42, -3.348, 16.037], [-6.438, -1.625, 16.002], [-8.61, 0.076, 15.956], [-4.838, -6.187, 16.039], [-3.917, -0.406, 15.973], [-6.062, 1.201, 15.997], [-8.201, 2.904, 15.954], [-7.29, -7.368, 16.026], [-3.502, 2.434, 15.954], [-5.651, 4.11, 15.998], [-1.872, -2.264, 15.99], [-5.332, -4.653, 18.084], [-7.444, -2.933, 18.062], [-9.542, -1.232, 18.052], [-2.797, -3.542, 18.064], [-4.895, -1.769, 18.058], [-7.028, -0.088, 18.058], [-9.113, 1.622, 18.059], [-2.377, -0.669, 18.066], [-4.481, 1.076, 18.045], [-6.6, 2.774, 18.049], [-5.749, -7.51, 18.084], [-7.874, -5.807, 18.07], [-9.961, -4.073, 18.044], [-6.187, 5.623, 18.065], [-6.893, -4.469, 20.226], [-9.002, -2.754, 20.226], [-11.111, -1.039, 20.226], [-4.362, -3.326, 20.226], [-6.471, -1.611, 20.226], [-8.58, 0.104, 20.226], [-4.784, -6.184, 20.226], [-3.94, -0.468, 20.226], [-6.049, 1.248, 20.226], [-8.158, 2.963, 20.226], [-7.315, -7.328, 20.226], [-3.519, 2.391, 20.226], [-5.628, 4.106, 20.226], [-1.832, -2.183, 20.226], [-5.346, -4.66, 22.382], [-7.455, -2.945, 22.382], [-9.564, -1.23, 22.382], [-2.816, -3.517, 22.382], [-4.925, -1.802, 22.382], [-7.034, -0.086, 22.382], [-9.142, 1.629, 22.382], [-2.394, -0.658, 22.382], [-4.503, 1.057, 22.382], [-6.612, 2.772, 22.382], [-5.768, -7.518, 22.382], [-7.877, -5.803, 22.382], [-9.986, -4.088, 22.382], [-6.19, 5.631, 22.382]]}, "structure_relaxed_by_DFT": {"cell_angstrom": [[-5.905, 8.004, 0.0], [-5.905, -8.004, 0.0], [0.0, 0.0, 27.882]], "elements": ["O", "O", "O", "O", "O", "O", "Si", "Si", "Si", "Si", "Si", "Si", "O", "O", "O", "O", "O", "O", "O", "O", "O", "O", "O", "O", "Si", "Si", "Si", "Si", "Si", "Si", "O", "O", "O", "O", "O", "O", "O", "O", "O", "O", "O", "O", "Si", "Si", "Si", "Si", "Si", "Si", "O", "O", "O", "O", "O", "O", "O", "O", "O", "O", "O", "O", "Si", "Si", "Si", "Si", "Si", "Si", "O", "O", "O", "O", "O", "O", "O", "O", "O", "O", "O", "O", "Si", "Si", "Si", "Si", "Si", "Si", "O", "O", "O", "O", "O", "O", "O", "O", "O", "O", "O", "O", "Si", "Si", "Si", "Si", "Si", "Si", "O", "O", "O", "O", "O", "O", "Os", "Os", "Os", "Os", "Os", "Os", "Os", "Os", "Os", "Os", "Os", "Os", "Os", "Os", "Os", "Os", "Os", "Os", "Os", "Os", "Os", "Os", "Os", "Os", "Os", "Os", "Os", "Os", "Os", "Os", "Os", "Os", "Os", "Os", "Os", "Os", "Os", "Os", "Os", "Os", "Os", "Os", "Os", "Os", "Os", "Os", "Os", "Os", "Os", "Os", "Os", "Os", "Os", "Os", "Os", "Os"], "positions_angstrom": [[-2.952, 2.665, 5.5], [-8.857, -2.671, 5.5], [-2.952, -0.003, 5.5], [-8.857, -0.003, 5.5], [-8.857, 2.665, 5.5], [-2.952, -2.671, 5.5], [-2.952, 3.999, 6.499], [-8.857, -1.337, 6.499], [-2.952, 1.331, 6.499], [-8.857, 1.331, 6.499], [-8.857, 3.999, 6.499], [-2.952, -1.337, 6.499], [-4.816, 4.0, 6.539], [-10.72, -1.336, 6.539], [-4.816, 1.332, 6.539], [-10.72, 1.332, 6.539], [-4.816, -4.004, 6.539], [-4.816, -1.336, 6.539], [-6.993, -4.004, 6.538], [-6.993, -1.336, 6.538], [-1.088, 1.332, 6.538], [-6.993, 1.332, 6.538], [-6.993, 4.0, 6.538], [-1.088, -1.336, 6.538], [-5.904, -5.338, 6.781], [-5.904, -2.67, 6.781], [-5.904, 8.002, 6.781], [-5.904, -0.002, 6.781], [-5.904, 2.666, 6.781], [-5.904, 5.334, 6.781], [-2.952, 2.667, 7.809], [-8.857, -2.669, 7.809], [-2.952, -0.001, 7.809], [-8.857, -0.001, 7.809], [-8.857, 2.667, 7.809], [-2.952, -2.669, 7.809], [-5.905, -5.336, 8.478], [-5.905, -2.668, 8.478], [-5.905, 8.003, 8.478], [-5.905, -0.001, 8.478], [-5.905, 2.667, 8.478], [-5.905, 5.335, 8.478], [-5.905, -4.002, 9.617], [-5.905, -1.334, 9.617], [-5.905, -6.67, 9.617], [-5.905, 1.334, 9.617], [-5.905, 4.002, 9.617], [-5.905, 6.67, 9.617], [-7.711, -4.002, 9.617], [-7.711, -1.334, 9.617], [-1.806, 1.334, 9.617], [-7.711, 1.334, 9.617], [-7.711, 4.002, 9.617], [-1.806, -1.334, 9.617], [-4.099, 4.002, 9.617], [-10.004, -1.334, 9.617], [-4.099, 1.334, 9.617], [-10.004, 1.334, 9.617], [-4.099, -4.002, 9.617], [-4.099, -1.334, 9.617], [-2.952, 2.668, 9.617], [-8.857, -2.668, 9.617], [-2.952, 0.0, 9.617], [-8.857, 0.0, 9.617], [-8.857, 2.668, 9.617], [-2.952, -2.668, 9.617], [-5.901, -5.333, 10.779], [-5.906, -2.674, 10.773], [-5.901, 8.018, 10.759], [-5.906, -0.009, 10.699], [-5.902, 2.666, 10.736], [-5.903, 5.342, 10.736], [-2.95, 2.66, 11.444], [-8.842, -2.669, 11.452], [-2.952, -0.005, 11.463], [-8.866, -0.007, 11.451], [-8.872, 2.672, 11.441], [-2.971, -2.662, 11.457], [-2.992, 3.983, 12.623], [-8.864, -1.343, 12.634], [-2.999, 1.324, 12.627], [-8.818, 1.335, 12.62], [-8.81, 4.008, 12.626], [-2.948, -1.332, 12.639], [-4.786, 3.954, 12.641], [-10.691, -1.307, 12.708], [-4.795, 1.348, 12.678], [-10.699, 1.334, 12.685], [-4.786, -3.978, 12.69], [-4.786, -1.335, 12.771], [-7.026, -3.998, 12.673], [-7.026, -1.363, 12.799], [-1.124, 1.323, 12.651], [-7.033, 1.356, 12.639], [-7.017, 3.969, 12.642], [-1.117, -1.309, 12.694], [-5.91, -5.328, 12.532], [-5.897, -2.623, 12.474], [-5.91, 7.987, 12.456], [-5.929, 0.064, 13.279], [-5.908, 2.646, 12.407], [-5.896, 5.305, 13.044], [-2.974, 2.64, 13.736], [-8.93, -2.706, 13.715], [-2.964, 0.003, 13.775], [-8.847, 0.003, 13.714], [-8.833, 2.678, 13.712], [-2.861, -2.663, 13.739], [-7.097, -4.703, 15.788], [-9.169, -2.86, 15.784], [-11.387, -1.285, 15.748], [-4.637, -3.552, 15.814], [-6.641, -1.775, 15.772], [-8.819, -0.044, 15.789], [-5.018, -6.269, 15.78], [-4.072, -0.529, 15.779], [-6.25, 0.912, 15.676], [-8.401, 2.76, 15.768], [-7.52, -7.516, 15.777], [-3.705, 2.312, 15.772], [-5.818, 4.115, 15.688], [-2.142, -2.446, 15.776], [-5.56, -4.831, 17.824], [-7.637, -3.089, 17.825], [-9.774, -1.386, 17.819], [-3.011, -3.699, 17.835], [-5.104, -1.935, 17.796], [-7.224, -0.24, 17.828], [-9.329, 1.474, 17.83], [-2.577, -0.818, 17.83], [-4.712, 0.922, 17.8], [-6.783, 2.616, 17.779], [-5.949, -7.664, 17.79], [-8.083, -5.969, 17.832], [-10.192, -4.226, 17.804], [-6.404, 5.461, 17.811], [-7.11, -4.628, 19.93], [-9.219, -2.913, 19.93], [-11.328, -1.198, 19.93], [-4.579, -3.485, 19.93], [-6.688, -1.77, 19.93], [-8.797, -0.055, 19.93], [-5.001, -6.343, 19.93], [-4.157, -0.626, 19.93], [-6.266, 1.089, 19.93], [-8.375, 2.804, 19.93], [-7.532, -7.487, 19.93], [-3.736, 2.232, 19.93], [-5.845, 3.947, 19.93], [-2.048, -2.341, 19.93], [-5.563, -4.819, 22.086], [-7.672, -3.104, 22.086], [-9.781, -1.389, 22.086], [-3.033, -3.675, 22.086], [-5.142, -1.96, 22.086], [-7.25, -0.245, 22.086], [-9.359, 1.47, 22.086], [-2.611, -0.817, 22.086], [-4.72, 0.898, 22.086], [-6.829, 2.613, 22.086], [-5.985, -7.677, 22.086], [-8.094, -5.962, 22.086], [-10.203, -4.247, 22.086], [-6.407, 5.472, 22.086]]}, "notes_on_the_results": {"warnings": ["The film lies on a thinner slab than the surface energy is for, and wasn't tried on a thicker one."]}, "run_times": ["search of a film's placings with PET-MAD (164 atoms): 79 s on 16 vCPUs (Intel Xeon).", "r²SCAN+rVV10 relaxation of a slab, 5 runs (56 to 164 atoms): 40 to 2,264 s each on 16 vCPUs (AMD EPYC, Intel Xeon).", "r²SCAN+rVV10 levels of a slab (164 atoms): 152 s on 16 vCPUs (Intel Xeon)."]}